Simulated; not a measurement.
{"formula": "SrPt3In2", "space_group": "P6/mmm", "property": "Bader charges", "method": {"name": "r²SCAN, with Bader's analysis of the density", "program": "our DFT code", "known_error": "In our tests on over 100 crystals, our DFT code's and VASP's mean charges of an element differed by 0.01 e in the median, and by about 0.3 e at most, in perchlorates, where our DFT code's match a calculation with all the electrons."}, "notes": ["A Bader charge is not an oxidation state: in a salt it's usually smaller, and in an alloy it also counts how the atoms share the space.", "Our own script averages the atoms' charges, and gives any maximum of the density on a bond between two like atoms of a non-metal or metalloid to those atoms.", "Electrons between the atoms, as in an electride, count as an atom's unless the density has a maximum there.", "The values leave out spin–orbit coupling."], "structure": {"cell": {"a": 5.823, "c": 4.278}, "sites": [["Sr", "1a", 0, 0, 0], ["Pt", "3g", 0.5, 0, 0.5], ["In", "2c", "1/3", "2/3", 0]], "relaxed_in": "r²SCAN", "starting_structure": "a calculated one from the Alexandria database"}, "values": {"mean_charges_e": {"Sr": 1.45, "Pt": -0.88, "In": 0.59}, "mean_basin_volumes_Å3": {"Sr": 19.1, "Pt": 24.1, "In": 17.1}}, "ground_state": {"method": "r²SCAN", "program": "our DFT code", "energy_above_hull_meV_per_atom": 24, "magnetic_order": "none"}, "run_times": {"this_property": ["Our DFT code, r²SCAN single point with Bader charges (6 atoms, 972 k-points): 17 s on 4 vCPUs (AMD EPYC)."]}}